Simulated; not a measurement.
{"formula": "La4ScZn5", "space_group": "P4/mmm", "property": "orbital make-up of the electronic states", "method": {"name": "r²SCAN, with Löwdin's projections of the states", "program": "our DFT code", "known_error": "In our tests on 61 crystals, our DFT code and VASP agreed within 0.05 eV on a centre and 1 point on a share nine times in ten, but another choice of orbitals often changes a share by 10 to 60% of itself, and typically moves a centre by 0.1 eV, or by 0.3 for an early metal's d and 0.7 for a metal's p."}, "notes": ["Our DFT code projects the states on free atoms' orbitals, made orthogonal by Löwdin's method, and our own script averages over energy, so counts and shares are approximate.", "A shell's centre is the mean energy of the middle 80% of its filled states, over all its element's atoms, and its marks are the means around their 10% and 90% points. Its count includes its share of the bonds, so a formally empty shell has one too.", "In our tests against measurement (in arXiv:1505.05245 and arXiv:2007.11150), r²SCAN put the d states of Zn and Cd 1.6 to 3.2 eV too high.", "Energies are from the Fermi level, and states are counted down to −12 eV, or −17 for La 5d, Sc 3d and Zn 3d. A shell may have gaps between its marks, so its centre is a mean and needn't be a level. Weight in a distant band can pull a mark far out, and the centre too.", "Densities of states are of both spins, and are converged to about 5%, except beside narrow peaks and in dips. Those at the Fermi level are averaged over about 0.1 eV, so beside a steep edge they take in its tail.", "The rest of the states lies in shells that aren't named, such as most elements' outer s, or in no orbital, as between the atoms. Most metals' empty p shells aren't projected on, so their neighbours' counts and shares take in part of that weight.", "The d shells of La and Sc are wide enough to take in part of the neighbours' states, so their weight in the filled states and at the Fermi level can be too high.", "The f shell of La is empty in the free atom, so its count is mixed in from other states, and its weight in the filled states and at the Fermi level depends much on the projection."], "caution": "The crystal's structure or ground state is in some doubt; see the notes after the results.", "structure": {"cell": {"a": 3.64, "c": 18.639}, "sites": [["La", "2g", 0, 0, 0.187], ["La", "2g", 0, 0, 0.3957], ["Sc", "1a", 0, 0, 0], ["Zn", "1d", 0.5, 0.5, 0.5], ["Zn", "2h", 0.5, 0.5, 0.0752], ["Zn", "2h", 0.5, 0.5, 0.2927]], "relaxed_in": "r²SCAN", "starting_structure": "a calculated one from the Alexandria database"}, "values": {"filled_shells": {"La 5d": {"electrons_per_atom": 2.7, "centre_eV": -1.58, "lower_mark_eV": -4.4, "upper_mark_eV": -0.2}, "La 4f": {"electrons_per_atom": 0.2, "centre_eV": -0.97, "lower_mark_eV": -4.0, "upper_mark_eV": -0.1}, "Sc 3d": {"electrons_per_atom": 2.0, "centre_eV": -1.38, "lower_mark_eV": -4.5, "upper_mark_eV": -0.2}, "Zn 3d": {"electrons_per_atom": 9.9, "centre_eV": -7.22, "lower_mark_eV": -7.3, "upper_mark_eV": -7.0}}, "states_at_the_fermi_level_per_eV_per_atom": 0.98, "mean_states_per_eV_per_atom_in_ranges_from_the_fermi_level": {"−1.5 to 0 eV": 0.81, "−0.3 to 0 eV": 0.86, "0 to 0.3 eV": 1.07, "0 to 1.5 eV": 1.02}, "shares_at_the_fermi_level_percent": {"La 5d": 60, "Sc 3d": 13, "La 4f": 6, "Zn 3d": 1, "the rest": 20}, "states_at_the_fermi_level_per_eV_per_atom_of_its_element": {"La 5d": 1.47, "La 4f": 0.15, "Sc 3d": 1.3, "Zn 3d": 0.017}}, "ground_state": {"method": "r²SCAN", "program": "our DFT code", "energy_above_hull_meV_per_atom": 28, "magnetic_order": "ferromagnetic", "kind_of_order_is_decided_in_this_method": false}, "notes_on_the_results": {"notes": ["Within 1.5 eV of the Fermi level the density of states, per eV and atom and averaged over about 0.1 eV, is highest (1.58) at +1.20 eV. Within 1.5 eV of the Fermi level it is lowest (0.35) at +0.65 eV.", "The remaining notes are on the crystal's structure and ground state.", "The magnetic order is undecided, since the lowest states are too close to rank with confidence. DFT often gives a metal weak moments that the real one lacks, so this one's may not be real."]}, "run_times": {"this_property": ["Our DFT code, r²SCAN single point with density of states, 2 runs (10 atoms, 1,296-point k-mesh for the density of states, spin-polarised): 1.9 min (300 k-points) and 2.6 min (675 k-points) on 16 vCPUs (AMD EPYC)."]}}